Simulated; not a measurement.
{"formula": "NaHg2F5", "space_group": "Cmcm", "property": "effective masses", "method": {"name": "r²SCAN without spin–orbit coupling or phonons, as the bare bands' conductivity masses, averaged over each edge's carriers at 300 K", "program": "The DFT code and BoltzTraP2 26.3.1", "known_error": "We have no test on bands as narrow as its holes', whose masses depend strongly on the functional, and whose real carriers often hop as small polarons, while in our tests the electrons' masses of 12 semiconductors were 8% off HSE06's."}, "notes": ["A carrier's mass is the harmonic mean over directions.", "The distance to the next band is the least at one k-point, among the states within 0.1 eV of the edge.", "Spin–orbit coupling on its heavy atoms can change the masses markedly.", "Coordinates of k are in the reciprocal axes of the conventional cell.", "The remaining notes are on the crystal's structure and ground state.", "The gap of a halide in r²SCAN is typically 25 to 35% too narrow, by our tests.", "With spin–orbit coupling a gap in r²SCAN is usually too narrow, so it needn't be nearer the real one than the gap without."], "values": {"electron_mass_mₑ": 0.52, "electron_masses_by_direction_mₑ": {"along c": 0.49, "along a": 0.52, "along b": 0.56}, "electron_density_of_states_mass_mₑ": 0.52, "effective_density_of_conduction_states_at_300_K_per_cm3": 9.3e+18, "conduction_bottom_at": "Γ", "distance_to_the_next_conduction_band_eV": 1.04, "hole_mass_mₑ": 3.3, "hole_masses_by_direction_mₑ": {"along c": 1.6, "along a": 4.7, "along b": 15}, "hole_density_of_states_mass_mₑ": 6.2, "effective_density_of_valence_states_at_300_K_per_cm3": 3.9e+20, "valence_top_at": "near k = (0.42, 1, 0)", "distance_to_the_next_valence_band_eV": 0.12}, "structure": {"cell": {"a": 4.365, "b": 11.677, "c": 11.179}, "sites": [["Na", "4c", 0, 0.1891, 0.25], ["Hg", "8f", 0, 0.1367, 0.5685], ["F", "4c", 0, 0.7729, 0.25], ["F", "8f", 0, 0.051, 0.113], ["F", "8f", 0, 0.2954, 0.0736]], "relaxed_in": "r²SCAN", "starting_structure": "a calculated one from the Alexandria database"}, "ground_state": {"method": "r²SCAN", "program": "dft", "energy_above_hull_meV_per_atom": 48, "magnetic_order": "none"}, "run_times": {"this_property": ["r²SCAN single point with band energies, 2 runs (16 atoms, 40 k-points): 15 s (bands at 40 k-points) and 15 s (bands at 1 k-point) on 4 vCPUs (Intel Xeon).", "r²SCAN single point with band energies, 5 runs (16 atoms, 40 k-points): from 11 s (bands at 128 k-points) to 23 s (bands at 320 k-points) on 16 vCPUs (Intel Xeon), summing to 90 s.", "BoltzTraP2, band interpolation and Boltzmann transport (16 atoms, 4 bands, 613 irreducible k-points): 12 s on 4 vCPUs (AMD EPYC).", "Together these used 27 vCPU-minutes."]}}